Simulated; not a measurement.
{"formula": "Cs2AmCl4", "space_group": "I4/mmm", "property": "magnetic ground state among collinear orders", "method": {"name": "r²SCAN+rVV10", "program": "dft", "known_error": "On compounds of Ce, Yb and the actinides in our tests, it told rightly whether a magnet has a net moment or is an antiferromagnet in 29 of 41, and gave moments to 30 of 43 that have no magnetic order."}, "notes": ["The moments are spins alone, and a site's is that within a sphere whose radius is about 0.4 of its atom's shortest bond.", "The values with spin–orbit coupling rest on a further run, with no atom moved and the spins started along c. All the others leave it out.", "Nearly all the compounds of Am from which the hull is built are copies of like elements' compounds, so a missing competing phase is likelier than usual.", "In our tests against measurement, r²SCAN bound trivalent americium too weakly, by about 0.8 eV for each Am atom, and tetravalent by 0.4. So it can make americium divalent where it really isn't.", "r²SCAN puts the filled 5f levels of americium too high and the empty ones too low, so the real gap may be much wider than r²SCAN's, as it was by 1.5 to 2 eV in our tests of three dioxides.", "The ground state's two gaps alone don't show whether spin–orbit coupling has inverted the bands.", "With spin–orbit coupling a gap in r²SCAN+rVV10 is usually too narrow, unless the bands are inverted, so it needn't be nearer the real one than the gap without."], "caution": "Some of these results are doubtful; see the notes after them.", "values": {"magnetic_order": "ferromagnetic", "kind_of_order_is_decided_in_this_method": false, "net_moment_μB_per_formula_unit": 7.0, "magnetisation_T": 0.31, "site_moments_μB": {"Am": 6.46}, "with_spin_orbit": {"sizes_of_spin_moments_μB": {"Am": 6.28}, "net_spin_moment_μB_per_formula_unit": 6.86}, "without_it_on_the_same_k_points": {"sizes_of_spin_moments_μB": {"Am": 6.46}, "net_spin_moment_μB_per_formula_unit": 7.0}, "list_of_orders": [{"order": "parallel spins", "energy_meV_per_magnetic_atom": 0}, {"order": "spins opposed in none of the Am–Am pairs at 5.55 Å and all at 9.47 Å", "energy_meV_per_magnetic_atom": 0.0}, {"order": "spins opposed in 1/4 of the Am–Am pairs at 5.55 Å and 1/4 at 9.47 Å", "energy_meV_per_magnetic_atom": 3.3}, {"order": "spins opposed in half of the Am–Am pairs at 5.55 Å and half at 9.47 Å", "energy_meV_per_magnetic_atom": 6.4}, {"order": "spins opposed in all of the Am–Am pairs at 5.55 Å and half at 9.47 Å", "energy_meV_per_magnetic_atom": 12.2}]}, "structure": {"cell": {"a": 5.547, "c": 17.234}, "sites": [["Cs", "4e", 0, 0, 0.3595], ["Am", "2a", 0, 0, 0], ["Cl", "4c", 0, 0.5, 0], ["Cl", "4e", 0, 0, 0.1643]], "relaxed_in": "r²SCAN+rVV10", "starting_structure": "a calculated one, made by putting other elements into a structure from the Materials Project or the Crystallography Open Database, with its cell estimated from like compounds, by learned potentials and a fit to DFT's volumes"}, "ground_state": {"method": "r²SCAN+rVV10", "program": "dft", "energy_above_hull_meV_per_atom": 39}, "notes_on_the_results": {"notes": ["By their coarse meshes of k-points, the list's energies can be several meV off.", "The magnetic order is undecided, since the lowest states are too close to rank with confidence. One of them has opposed spins and no net moment, and the values are for another. The pairs that Cl bridges at over 140° are Am–Cl–Am at 5.55 Å (180°).", "This is the lowest state found from five collinear starts. The list's distances and energies, per Am, are from rougher runs with fewer k-points, on the structure relaxed from parallel spins. With the full k-points, and relaxed only where that promised a gain, the best other state lies within 0.1 meV per Am of it. In the rougher runs, an opposed order at +3.3 meV per Am has a gap in r²SCAN+rVV10 that is 0.15 eV wider than parallel spins'."]}}